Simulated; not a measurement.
{"formula": "Cu2InSi", "space_group": "P2_1/m", "property": "relaxed structure and formation energy", "method": {"name": "r²SCAN", "program": "dft", "known_error": "On alloys and other crystals with few anions or none in our tests, it missed measured formation enthalpies by 0.05 eV per atom and volumes by 1.5% on average. Its competing phases and elements may have used any of our builds. Put on one zero, their energies agreed within 0.13 meV per atom in nine of ten, but about one magnetic run in fifty ended in another state."}, "notes": ["A learned potential took the relaxation's first steps, and DFT finished it. No distortion of lower symmetry was looked for, except any that an order of spins or orbitals brings, so the crystal may be unstable against one.", "The hull is built from a list of measured and predicted phases of these elements, in the same method. Most of those were relaxed by a learned potential and then loosely by DFT, which in a few left the potential's cell as it was.", "In our tests the cohesive energies of 22 transition metals missed by 0.4 eV per atom on average, and a compound carries its elements' errors in proportion.", "The states at the Fermi level are averaged over about 0.1 eV.", "The formation energy is relative to fcc Cu, tetragonal In and diamond Si.", "Our list of phases has no other structure of this formula, so none was compared."], "values": {"formation_energy_eV_per_atom": 0.023, "energy_above_hull_meV_per_atom": 90, "cohesive_energy_eV_per_atom": 3.69, "band_gap_eV": 0.0, "states_at_fermi_level_per_eV_per_atom": 0.27, "unenhanced_sommerfeld_coefficient_mJ_per_K2_per_mol_of_atoms": 0.63, "density_g_per_cm3": 7.16, "volume_Å3_per_atom": 15.66, "magnetic_order": "none", "dimensions_of_bonding": 3, "is_polar": false, "nearest_neighbours_Å": {"Cu–Si": 2.4, "Cu–In": 2.73}, "neighbours": {"Cu": "3 Si (1 at 2.40, 1 at 2.41 and 1 at 2.44 Å), 3 Cu (1 at 2.43, 1 at 2.51 and 1 at 2.73 Å) and 3 In (1 at 2.73, 1 at 2.74 and 1 at 2.77 Å)", "In": "6 Cu (2 at 2.73, 2 at 2.74 and 2 at 2.77 Å), 3 Si (2 at 3.13 and 1 at 3.45 Å) and 4 In (2 at 3.29 and 2 at 3.49 Å)", "Si": "6 Cu (2 at 2.40, 2 at 2.41 and 2 at 2.44 Å), 2 Si at 3.04 Å and 2 In at 3.13 Å"}, "lowest_mixture_of_other_formulas": [{"formula": "Cu4Si", "space_group": "P2_13", "share_of_atoms": 0.469, "formation_energy_eV_per_atom": -0.081, "structure_is_from": "our own calculations"}, {"formula": "CuIn2", "space_group": "Fm-3m", "share_of_atoms": 0.375, "formation_energy_eV_per_atom": -0.078, "structure_is_by_analogy": true}, {"formula": "Si", "share_of_atoms": 0.156}], "energy_above_that_mixture_meV_per_atom": 90}, "structure": {"cell": {"a": 4.034, "b": 4.945, "c": 6.351, "beta": 98.59}, "sites": [["Cu", "4f", 0.1974, 0.0042, 0.1947], ["In", "2e", 0.2504, 0.25, 0.5906], ["Si", "2e", 0.6721, 0.25, 0.1045]], "relaxed_in": "r²SCAN", "before_relaxation": {"source": "a calculated one from the Alexandria database", "space_group": "P2_1/m", "cell": {"a": 4.078, "b": 5.032, "c": 6.379, "beta": 97.49}, "sites": [["Cu", "4f", 0.1927, 0.0049, 0.1927], ["In", "2e", 0.2577, 0.25, 0.5928], ["Si", "2e", 0.6705, 0.25, 0.1068]]}}, "notes_on_the_results": {"notes": ["No lower state came from starting with parallel spins."]}, "run_times": {"relaxation_and_ground_state": ["The learned potential PET-MAD, first guess at the structure, which DFT may not use (8 atoms): 20 s on 4 vCPUs (AMD EPYC).", "r²SCAN single point, 4 runs (8 atoms): from 10 s (80 k-points, spin-polarised) to 17 s (270 k-points, spin-polarised, light settings) on 4 vCPUs, summing to 52 s.", "r²SCAN single point (8 atoms, 756 k-points): 14 s on 16 vCPUs (AMD EPYC).", "r²SCAN relaxation, 2 runs (8 atoms): 7 s (288 k-points, 6 steps) and 22 s (756 k-points, 5 steps) on 16 vCPUs (AMD EPYC).", "r²SCAN single point with band energies (8 atoms, 360 k-points, bands at 497 k-points): 11 s on 16 vCPUs (AMD EPYC).", "Together these used 19 vCPU-minutes."]}}